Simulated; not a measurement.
{"step": "Hf–O + HF → Hf–F + H–O", "site": "one of the stack's own Hf–O bonds", "place": "0.3 Å into the monoclinic HfO₂ from interface 1, monoclinic HfO₂(001) under amorphous SiO₂", "stack": "monoclinic HfO₂(001) on amorphous SiO₂", "series": ["the reactions of one bond (at Hf47–O265, one of the stack's own Hf–O bonds) in a stack of monoclinic HfO₂(001) on amorphous SiO₂, by the reagent", "the step X–Y + HF → X–F + H–Y (X and Y are the bond's own atoms), at the bonds of one interface in a stack of monoclinic HfO₂(001) on amorphous SiO₂, at interface 1, monoclinic HfO₂(001) under amorphous SiO₂"], "model": "The clean cell has 267 atoms and is 11.5 × 11.6 Å in the plane. It repeats 13 Å of monoclinic HfO₂ and 14 Å of amorphous SiO₂, with no vacuum. The periodic stack has 13 Å of monoclinic HfO₂(001), at its own lattice, and 14 Å of amorphous SiO₂, with two abrupt interfaces and no hydrogen. The glass was melted and quenched between the crystal's faces, with springs to keep the crystal whole, on the learned potential NEP89, and then annealed on the learned potential PET-MAD, while a restraint kept the layers from polarising along the normal. This one was chosen from 8 that r²SCAN relaxed, by their energies, gaps, built-in fields and odd coordinations. r²SCAN aged it by keeping whichever of 377 local disturbances lowered it, and relaxed its atoms and its period. It is one model of many possible local structures.", "method": "Plane-wave PAW DFT in our DFT code, with waves that fade out about a cutoff of 510 eV and end at 561, the one k-point (¼, ¼, ¼) and 0.01 eV of Gaussian smearing. A model of springs sketched routes for this step, with its possible partners and the sides from which they meet. A learned potential followed those, and proposed 2 routes. The meta-GGA r²SCAN took a single point at each one's top, and relaxed the ends of each, with all atoms free in a fixed lattice. It ran a climbing-image nudged elastic band of five inner images on 1 of them. The screened hybrid HSE06 then relaxed that route's ends and band again. The values in the double range-separated hybrid HISS are single points on HSE06's structures. The values in r²SCAN+rVV10 and the GGA RPBE are single points on r²SCAN's structures. The periodic images of each stage's fitted dipole are removed by this study's own model of layered dielectrics. Every functional's start, top and end were solved with a search for lower electronic states. This is one step at one site of one model, and another mechanism can be lower. The energies have no vibrations, tunnelling or temperature.", "known_errors": "Against 10 measured activation energies of H₂'s reaction with dangling bonds and of the H's loss, with zero-point terms, HSE06 was 0.35 eV off on average (16% of their size). That missed our marks, but beat predicting no change between like cases. The others' mean misses were: HISS 0.36 eV (17%), r²SCAN 0.39 eV (18%). At the Si and Ge of a channel, its barriers counted from H₂ in the gas were on average 0.33 eV too low (21%), and its energies to free an H atom 0.48 eV too high (18%). Some of the measured barriers count from H₂ dissolved in the oxide, which could move that first error by 0.1 eV (6%) either way. Those are all in Si, SiGe, SiC or SiO₂, and no other material's, passivant's or step's energy was checked. In 162 cases drawn at random, a wider search from another seed found a top over 0.1 eV lower in r²SCAN for 11, by up to 1.05 eV (65% of its barrier). In 124 cases, VASP's r²SCAN barrier on the same structures differed by 0.01 eV on average (0.9%).", "notes": ["In HSE06 and r²SCAN no part of the molecule ends on the bond's own Hf47."], "conventions": "The reaction energy is the end's less the start's. Each is this route's own local minimum, with the reactants or the products side by side, and their lowest form can lie well under it. Atoms keep their numbers in the clean stack, but for added ones and the site's own H, which follow those, and z runs across the layers. Each near atom is given in one periodic image, so a bond may cross the cell's edge. An IAO charge is an atom's charge in our DFT code's intrinsic atomic orbitals.", "bonds_in_HSE06": {"broken": ["F268–H269"], "formed": ["Hf43–F268", "O265–H269"]}, "barrier_eV": {"HSE06": 0.33, "HISS": 0.34, "r²SCAN": 0.25, "r²SCAN+rVV10": 0.25, "RPBE": 0.29}, "reverse_barrier_eV": {"HSE06": 0.4, "HISS": 0.48, "r²SCAN": 0.37, "r²SCAN+rVV10": 0.37, "RPBE": 0.26}, "reaction_energy_eV": {"HSE06": -0.07, "HISS": -0.14, "r²SCAN": -0.12, "r²SCAN+rVV10": -0.12, "RPBE": 0.04}, "eV over the neutral site alone and HF in the gas": {"start": {"HSE06": -0.19, "HISS": -0.24, "r²SCAN": -0.4, "r²SCAN+rVV10": -0.58, "RPBE": 0.14}, "top": {"HSE06": 0.14, "HISS": 0.11, "r²SCAN": -0.15, "r²SCAN+rVV10": -0.33, "RPBE": 0.44}, "end": {"HSE06": -0.26, "HISS": -0.37, "r²SCAN": -0.52, "r²SCAN+rVV10": -0.7, "RPBE": 0.18}}, "agreement_of_the_functionals": {"spread_of_the_barrier": "0.09 eV, or 27% of HSE06's barrier", "all_give_the_reaction_energy_one_sign": false}, "paths": {"HSE06": {"distance_along_it_angstrom": [0.0, 0.86, 1.76, 2.61, 3.38, 4.18, 5.01], "uncorrected_energy_eV": [0.0, 0.05, 0.33, 0.02, -0.04, 0.11, -0.07], "lengths_angstrom": {"Hf43–F268": [3.54, 2.87, 2.26, 1.98, 1.96, 1.96, 1.96], "Hf47–O265": [2.41, 2.41, 2.46, 2.5, 2.54, 2.59, 2.73], "Hf47–F268": [3.67, 3.33, 3.15, 3.07, 2.91, 2.82, 2.95], "O265–H269": [2.61, 2.66, 2.63, 2.28, 1.79, 1.09, 0.97], "F268–H269": [0.95, 0.95, 1.22, 2.23, 2.85, 3.2, 3.23]}}, "r²SCAN": {"distance_along_it_angstrom": [0.0, 0.9, 1.72, 2.57, 3.34, 4.08, 4.88], "uncorrected_energy_eV": [0.0, 0.04, 0.25, -0.04, -0.09, 0.06, -0.12], "lengths_angstrom": {"Hf43–F268": [3.46, 2.75, 2.26, 1.99, 1.96, 1.96, 1.96], "Hf47–O265": [2.43, 2.43, 2.47, 2.52, 2.56, 2.6, 2.74], "Hf47–F268": [3.65, 3.31, 3.16, 3.07, 2.94, 2.9, 2.96], "O265–H269": [2.62, 2.69, 2.63, 2.24, 1.77, 1.09, 0.97], "F268–H269": [0.95, 0.96, 1.22, 2.23, 2.86, 3.19, 3.23]}}}, "hydrogen's_vibrations_in_r²SCAN": {"moving_atoms_with_all_others_held": ["H269"], "harmonic_modes_per_cm": {"start": [756, 844, 3259], "top": [276, 1205, 1375], "end": [653, 889, 3541]}, "note": "The top's unstable mode needs atoms that are held here, so it isn't among these, and the top's zero-point term keeps a mode too many.", "zero_point_energy_to_add_eV": {"barrier": {"H": -0.124, "D": -0.088}, "reverse_barrier": {"H": -0.138, "D": -0.098}, "reaction_energy": {"H": 0.014, "D": 0.01}}}, "rates": {"about": "Estimates as (kT/h) exp(−barrier/kT), with any zero-point term above, and with no entropy or tunnelling. They are for atoms that already lie as at that end, so the supply of a reactant isn't in them. A barrier under 0.15 eV has none, nor has a path with no top between its ends, or an end that is held or that lies over a dip. The isotope ratio is from the harmonic partition functions of the modes above. An error of 0.1 eV is a factor of 18 at 125 °C, and of 6 at 400 °C.", "forward at 125 °C": {"log10_per_second": {"HSE06": 10.3, "HISS": 10.2, "RPBE": 10.8}, "spread_in_decades": 0.6, "rate_over_that_with_D_for_every_moving_H": 2.6}, "forward at 400 °C": {"log10_per_second": {"HSE06": 11.6, "HISS": 11.5, "RPBE": 11.9}, "spread_in_decades": 0.4, "rate_over_that_with_D_for_every_moving_H": 1.6}, "reverse at 125 °C": {"log10_per_second": {"HSE06": 9.6, "HISS": 8.6, "r²SCAN": 10.0, "r²SCAN+rVV10": 10.0}, "spread_in_decades": 1.4, "rate_over_that_with_D_for_every_moving_H": 2.9}, "reverse at 400 °C": {"log10_per_second": {"HSE06": 11.2, "HISS": 10.6, "r²SCAN": 11.4, "r²SCAN+rVV10": 11.4}, "spread_in_decades": 0.8, "rate_over_that_with_D_for_every_moving_H": 1.8}}, "electrons_in_HSE06": {"gap of monoclinic HfO₂, eV": 5.68, "start": {"iao_charges": {"F268": -0.52, "H269": 0.45, "Hf47": 1.64, "O265": -0.85}}, "top": {"iao_charges": {"F268": -0.53, "H269": 0.42, "Hf47": 1.65, "O265": -0.86}}, "end": {"iao_charges": {"F268": -0.52, "H269": 0.43, "Hf47": 1.65, "O265": -0.78}}}, "ends_in_HSE06": {"start": [{"atom": "F268", "bonds_angstrom": {"H269": 0.948}}, {"atom": "H269", "bonds_angstrom": {"F268": 0.948}}, {"atom": "Hf47", "bonds_angstrom": {"O241": 1.941, "O245": 1.994, "O129": 2.12, "O138": 2.214, "O117": 2.266, "O265": 2.414, "O105": 2.659}}, {"atom": "O265", "bonds_angstrom": {"Si166": 1.635, "Hf41": 2.008, "Hf47": 2.414}, "bond_angles_degrees": [95.5, 109.0, 132.4]}], "end": [{"atom": "F268", "bonds_angstrom": {"Hf43": 1.958}}, {"atom": "H269", "bonds_angstrom": {"O265": 0.968}}, {"atom": "Hf47", "bonds_angstrom": {"O241": 1.891, "O245": 2.033, "O129": 2.075, "O138": 2.204, "O117": 2.257, "O265": 2.728}}, {"atom": "O265", "bonds_angstrom": {"H269": 0.968, "Si166": 1.701, "Hf41": 2.209, "Hf47": 2.728}, "bond_angles_degrees": [89.6, 98.8, 101.3, 107.9, 119.8, 128.6]}]}, "near_atoms_in_HSE06_angstrom": {"start": {"H269": [0.22, 0.0, 0.49], "O145": [0.81, -1.18, -0.46], "F268": [-0.32, 0.59, 1.0], "O253": [-1.79, -0.43, -1.1], "O265": [2.56, 0.67, -0.45], "Si152": [1.47, -2.56, 0.1], "O129": [-0.03, 1.84, -2.03], "Hf43": [-2.04, 1.65, -1.91], "O245": [1.42, 2.77, 0.81], "Hf41": [2.48, -0.64, -1.97], "O237": [1.42, -2.59, 1.72], "O142": [-2.91, -0.79, 1.51], "O218": [-0.8, -1.57, 2.91], "Hf47": [1.66, 2.79, -1.17], "O227": [2.85, -2.59, -0.77], "O133": [-3.48, 1.11, -0.27], "Si186": [-2.17, -0.7, 2.93], "O231": [-2.02, 0.87, 3.24], "Si166": [3.82, 1.31, 0.38], "O105": [2.21, 1.11, -3.16], "O260": [3.65, 1.13, 1.99], "O141": [-2.75, 3.43, -0.55], "O138": [3.74, 2.78, -0.42], "O241": [0.74, 4.49, -1.21], "O266": [5.16, 0.49, 0.09], "O130": [4.49, -0.39, -2.31], "O117": [2.93, 3.66, -2.83]}, "top, those over 0.1 Å from the start": {"H269": [0.0, 0.0, 0.0], "O145": [0.45, -1.05, -0.24], "F268": [-0.63, 1.04, 0.04], "O253": [-1.99, -0.54, -1.19], "Si152": [1.35, -2.38, 0.16], "O129": [0.04, 1.97, -2.19], "Hf43": [-1.91, 1.57, -1.74], "Hf41": [2.59, -0.6, -2.05], "O227": [2.7, -2.36, -0.75], "O241": [0.79, 4.57, -1.15]}, "end, those over 0.1 Å from the start": {"H269": [1.8, 0.25, 0.32], "F268": [-0.97, 1.87, -0.06], "O265": [2.55, 0.51, -0.24], "O129": [0.09, 1.96, -2.27], "Hf43": [-1.93, 1.7, -1.76], "O245": [1.49, 2.68, 0.87], "Hf41": [2.49, -0.71, -2.08], "Hf47": [1.57, 2.89, -1.15], "O105": [2.27, 1.02, -3.17], "O141": [-2.9, 3.51, -0.55], "O138": [3.66, 2.67, -0.49], "O241": [0.75, 4.59, -1.09]}}, "run_times": ["r²SCAN relaxation in our DFT code (267 atoms): 128 s on 16 vCPUs (AMD EPYC).", "r²SCAN single point with a search for lower states in our DFT code, 4 runs (267 to 269 atoms): 174 to 629 s each on 32 vCPUs (AMD EPYC, AMD EPYC 9755, Intel Xeon).", "sketches of the reaction's routes from a model of springs: 3 s on 2 vCPUs (Intel Xeon).", "searches for saddles and their ends with a learned potential, and not DFT (269 atoms): 39 s on one shared H100.", "r²SCAN single point in our DFT code, 2 runs (269 atoms): 109 to 119 s each on 16 vCPUs (AMD EPYC, Intel Xeon 6975P-C).", "r²SCAN relaxation of a reaction's end in our DFT code, 4 runs (269 atoms): 260 to 616 s each on 16 vCPUs (Intel Xeon 6975P-C).", "r²SCAN elastic band in our DFT code (269 atoms): 1,372 s on 32 vCPUs (AMD EPYC 9755).", "HSE06 relaxation in our DFT code (267 atoms): 445 s on 32 vCPUs (AMD EPYC).", "HSE06 single point with a search for lower states in our DFT code (267 atoms): 61 s on one H200.", "HSE06 relaxation of a reaction's end in our DFT code, 2 runs (269 atoms): 643 to 684 s each on 32 vCPUs (AMD EPYC 9755).", "HSE06 elastic band in our DFT code (269 atoms): 2,970 s on 60 vCPUs (AMD EPYC).", "HSE06 single point with a search for lower states in our DFT code, 3 runs (269 atoms): 65 s each on one H100.", "HISS single point with a search for lower states in our DFT code, 3 runs (269 atoms): 82 to 91 s each on one H100.", "HISS single point with a search for lower states in our DFT code (267 atoms): 89 s on one H200.", "RPBE single point with a search for lower states in our DFT code, 4 runs (267 to 269 atoms): 93 to 198 s each on 32 vCPUs (AMD EPYC, Intel Xeon).", "r²SCAN+rVV10 single point with a search for lower states in our DFT code, 4 runs (267 to 269 atoms): 115 to 513 s each on 32 vCPUs (AMD EPYC, AMD EPYC 9755, Intel Xeon).", "r²SCAN displacements of hydrogen in our DFT code, 3 runs (269 atoms): 606 to 1,081 s each on 16 vCPUs (Intel Xeon)."]}